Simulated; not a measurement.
{"formula": "HgPu2O2", "space_group": "I4/mmm", "property": "Bader charges", "method": {"name": "r²SCAN, with Bader's analysis of the density", "program": "our DFT code", "known_error": "In our tests on over 100 crystals, our DFT code's and VASP's mean charges of an element differed by 0.01 e in the median, and by about 0.3 e at most, in perchlorates, where our DFT code's match a calculation with all the electrons."}, "notes": ["A Bader charge is not an oxidation state: in a salt it's usually smaller, and in an alloy it also counts how the atoms share the space.", "Our own script averages the atoms' charges, and gives any maximum of the density on a bond between two like atoms of a non-metal or metalloid to those atoms.", "Electrons between the atoms, as in an electride, count as an atom's unless the density has a maximum there.", "The values leave out spin–orbit coupling.", "The remaining notes are on the crystal's structure and ground state.", "A partly filled 5f shell has several states in r²SCAN, and a calculation can end in one that is up to 0.1 eV per atom above the lowest, with another gap and another ranking of the magnetic orders. In our tests, r²SCAN's volumes for metals with moments on plutonium ran from 6% too small to 10% too large.", "The ground state's moments on plutonium are the spins alone, without the orbital moments that spin–orbit coupling brings. The real moments on plutonium, and their order, may be quite different, and in many such metals they vanish.", "DFT can miss strong correlation in the 5f bands of plutonium, so the real states at the Fermi level may be quite different.", "Without a U, r²SCAN can turn an insulating oxide or halide with moments into a metal.", "r²SCAN can give a metal moments that are too large, or that the real one lacks, and can choose the wrong order."], "caution": "The crystal's structure or ground state is in some doubt; see the notes after the results.", "values": {"mean_charges_e": {"Hg": -0.97, "Pu": 1.81, "O": -1.33}, "mean_basin_volumes_Å3": {"Hg": 34.1, "Pu": 20.4, "O": 12.4}}, "structure": {"cell": {"a": 4.005, "c": 12.431}, "sites": [["Hg", "2a", 0, 0, 0], ["Pu", "4e", 0, 0, 0.3448], ["O", "4d", 0, 0.5, 0.25]], "relaxed_in": "r²SCAN", "starting_structure": "a guess, made by putting other elements into another crystal's structure, and relaxing or resizing it with learned potentials"}, "ground_state": {"method": "r²SCAN", "program": "our DFT code", "energy_above_hull_meV_per_atom": 5, "magnetic_order": "antiferromagnetic"}, "notes_on_the_results": {"notes": ["The remaining notes are on the crystal's structure and ground state.", "In its magnetic order, a distortion strains the crystal by up to 0.4%, which is averaged out in the structure that is given."]}, "run_times": {"this_property": ["Our DFT code, r²SCAN single point with Bader charges (10 atoms, 480 k-points, spin-polarised): 2.5 min on 16 vCPUs (Intel Xeon)."]}}